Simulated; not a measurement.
{"subject": "A step of wet etching: the Si–Si bond of Si(SiH₃)F₂–SiH₃, attacked in water by ClO⁻, as an oxidant, with 3 further water molecules", "context": "The cluster is a free molecule that stands for one site of silicon, with no lattice to hold it. The etchant is met in alkaline hypochlorite. Clusters and etchants are crossed systematically, so this needn't be a workable etch, and one step's rate isn't a film's etch rate.", "cluster_smiles": "F[Si:1](F)([SiH3])[SiH3:2]", "etchant_smiles": "[O-:3][Cl:4]", "numbered_atoms": "1 is the centre, 2 leaves it, and 3 or an atom like it attacks, and parts from 4. Protons on N, O, S and halogens are free to move, so the names are of the starting forms.", "total_charge": -1, "method": {"search": "A learned potential (OrbMol-v2), with a correction for the solvent that we fitted to DFT, searched at random for the complexes, intermediates and saddles, with protons passing directly or by way of the other molecules. It kept only paths on which the named etchant breaks the named bond, though a water may bind the centre too, and which leave the cluster's other bonds whole. So an attack by another of the molecules, on another bond or on a capping group may be faster. Most of that search ran on a quicker network that we taught to copy the potential, which then refined the lowest. All structures are closed shells, so no path by way of radicals, or of the solid's own electrons and holes, was searched.", "structures_and_vibrations": "B3LYP-D4 in PySCF, in a C-PCM continuum of water with SMD's radii (but at least 2 Å for metals), then converged the lowest candidates, followed each saddle downhill to both its ends by relaxations in short steps, and gave the vibrations, by differences of its forces. Its basis is def2-SVP on H to F, and def2-TZVP on heavier atoms without the main groups' f functions, with diffuse functions on N, chalcogens and halogens. Every structure, vibration and energy here is from DFT or beyond. ", "energies": "Final energies are single points by PySCF, in the def2-TZVPD basis with density fitting, in SMD's continuum of water at 25 °C, with SMD18's radii for Br and I and at least 2 Å for each metal. Elements past Kr have def2's scalar-relativistic core potentials, and there is no other relativity, no spin–orbit coupling and no counterpoise correction. The second continuum is C-PCM, with 1.2 times the van der Waals radii (1.32 Å for H, and at least 2.4 Å for metals) and no surface tensions. The values in a vacuum are on the same structures. There most ions with two or more negative charges don't bind their last electrons, which only the basis holds in. CCSD(T) is a composite estimate of its basis limit in a vacuum, with ωB97M-V's solvation energy added: Hartree–Fock in quadruple zeta, MP2's correlation extrapolated from triple and quadruple zeta (both by PySCF), and Psi4's DLPNO-CCSD(T) less its local MP2 in triple zeta, with its normal cut-offs, but for a tight one on pairs and looser ones on triples. The bases are jun-cc-pV(n+d)Z for H, B to F and Al to Cl, cc-pwCVnZ for the d block, and aug-cc-pwCVnZ less its highest diffuse shell for the heavier p block, with core potentials from Cu on. The d block's outer cores and the heavier p block's d shells are correlated, and other cores are frozen. On 14 small reactions of ours, the local approximation was 0.014 eV (0.6% of their mean size) from canonical CCSD(T) on average, and at most 0.04 eV (3%), and bound every complex a little too weakly.", "charges_and_bond_orders": "Charges, Wiberg's bond orders (both in intrinsic atomic orbitals) and frontier levels are ωB97M-V's in SMD. Atoms are numbered by their lines in that point's own structure, and angles are in degrees.", "free_energies": "A free energy adds to each method's energy the zero-point and thermal terms of a rigid rotor and harmonic oscillator, with Grimme's free-rotor entropy for soft modes, at 1 mol/L. Each state is the lowest arrangement that was found for it, with no symmetry number or entropy of conformers, so values are for one bond. Changes of conformer and of hydrogen bonds, the moves of protons away from an intermediate's centre or within the reactants' and products' complexes, and a metal's uptake of water are all taken to be fast.", "barriers_and_rates": "The barrier is the largest rise in free energy along the path, from the separate reactants, their complex, or any intermediate that is reached before that rise's top. B3LYP-D4, with estimated thermal terms, judges which minima off the path are so reached. But where such a minimum seemed deep enough to raise the barrier, and its way in lay within about 30 kJ/mol of that top, ωB97M-V at 25 °C settles it for all methods. Every method's barrier is along the path that is lowest by ωB97M-V, which needn't be its own lowest. Rates are Eyring's, with no tunnelling or recrossing. The continuum is that of pure water at 25 °C at every temperature, which is a rough stand-in for a hot or concentrated bath, and its own entropy is counted in the energy. Bringing molecules together costs a gas's entropy here, so a barrier from the separate reactants probably grows too fast with temperature, by roughly 15 kJ/mol in 100 K, and these rates give no reliable activation energy."}, "known_errors": "These calculations missed their check against measurements, in every method. On 31 measured rates of molecules in water, ωB97M-V's barriers are 13 kJ/mol (17%) off on average, which is over a hundredfold in rate. It orders 49 of 53 clearly different pairs of molecules' rates rightly, but its differences are about as far off as the measured ones are large. Against 19 etch rates of Si, Ge and their compounds, each taken as one site's barrier, it's 27 kJ/mol (30%) off, and orders only 16 of 21 clear pairs rightly, so it doesn't predict selectivities. Its 22 activation energies are 30 kJ/mol (51%) too low on average. No molecule tested an oxidation, fluoride's attack on Si, or any bond of Si or Ge but Si–O, and nothing tested HfO₂, ZrO₂, a low-k film or any III–V compound but AlN. For Si–Si and Si–H bonds, ωB97M-V's barriers are 4 kJ/mol (5%) off on average against five etch rates of silicon, in baths with no oxidant. The products' complex is the lowest oxidised form that was found, which may lie further steps beyond the last saddle. The search sought only the transfer of the oxidant's O, and not of its Cl, which may be much faster. In our own tests, three new searches in place of the one, with an earlier and less thorough way of following them up, moved 102 barriers by 4 kJ/mol (6%) on average, 13 of them by over 10, and by at most 26. Converging and vibrating the structures again in a triple-zeta basis on every atom moved 21 smaller cases' barriers by 1.2 kJ/mol (1.4%) on average, and by at most 4. The forces leave out the grid's response. Adding it, on a finer grid, moved 34 structures' free energies by 0.3 kJ/mol on average (0.4% of a typical barrier), and by at most 3.", "separate_reactants": {"about": "The zero of every level is the cluster alone at 1 mol/L, and the etchant together with its waters at 1 mol/L, each in the continuum.", "cluster": {"centre": "Si2", "centre's_charge": 1.17, "centre's_neighbours": [{"atoms": "Si2–Si5", "group": "SiH₃, which leaves", "length_ang": 2.356, "bond_order": 0.94, "charge": 0.35}, {"atoms": "Si2–F1", "group": "F", "length_ang": 1.63, "bond_order": 0.62, "charge": -0.58, "hydrogen_bonds_accepted": 0, "angle_from_the_leaving_atom": 108}, {"atoms": "Si2–F3", "group": "F", "length_ang": 1.63, "bond_order": 0.62, "charge": -0.58, "hydrogen_bonds_accepted": 0, "angle_from_the_leaving_atom": 108}, {"atoms": "Si2–Si4", "group": "SiH₃", "length_ang": 2.356, "bond_order": 0.94, "charge": 0.35, "angle_from_the_leaving_atom": 120}], "highest_filled_eV": -9.652, "lowest_empty_eV": 0.825}, "etchant_with_its_waters": {"molecules": "OCl⁻ + 3 H₂O", "highest_filled_eV": -9.177, "imaginary_modes_counted_as_real_per_cm": ["35i"]}}, "mechanism": "oxidation in several steps", "lowest_path_found": [{"point": "the reactants' complex", "molecules": "Si₃H₆F₂ + OCl⁻ + 3 H₂O", "free_energy_at_25_C_kJ_per_mol": {"ωB97M-V": 28.9, "PBE0-D3(BJ)": 39.0, "r²SCAN-D4": 31.4, "LC-ωPBE-D3(BJ)": 36.2, "CCSD(T)": 40.0, "ωB97M-V in C-PCM": 23.8}, "energy_without_thermal_terms_by_ωB97M-V_kJ_per_mol": -43.1, "centre": "Si2", "centre's_charge": 1.15, "centre's_neighbours": [{"atoms": "Si2–Si5", "group": "SiH₃, which leaves", "length_ang": 2.34, "bond_order": 0.94, "charge": 0.35}, {"atoms": "Si2–F1", "group": "F", "length_ang": 1.651, "bond_order": 0.58, "charge": -0.61, "hydrogen_bonds_accepted": 0, "angle_from_the_leaving_atom": 106}, {"atoms": "Si2–F3", "group": "F", "length_ang": 1.647, "bond_order": 0.59, "charge": -0.6, "hydrogen_bonds_accepted": 0, "angle_from_the_leaving_atom": 107}, {"atoms": "Si2–Si4", "group": "SiH₃", "length_ang": 2.342, "bond_order": 0.94, "charge": 0.36, "angle_from_the_leaving_atom": 128}]}, {"point": "held point 1", "what": "No lower saddle was found for this part, in which Si2–O6 forms. In its place this is the structure relaxed with Si5–O6 held apart, from which DFT falls to this part's other end when it's let go. But that descent doesn't close the held bond, and stops with those atoms still 3.12 Å apart.", "force_left_on_that_bond_eV_per_ang": 0.14, "free_energy_at_25_C_kJ_per_mol": {"ωB97M-V": 35.7, "PBE0-D3(BJ)": 39.4, "r²SCAN-D4": 35.1, "LC-ωPBE-D3(BJ)": 42.0, "CCSD(T)": 41.0, "ωB97M-V in C-PCM": 32.2}, "energy_without_thermal_terms_by_ωB97M-V_kJ_per_mol": -33.6, "centre": "Si2", "centre's_charge": 1.15, "centre's_neighbours": [{"atoms": "Si2–Si5", "group": "SiH₃, which leaves", "length_ang": 2.373, "bond_order": 0.94, "charge": 0.34}, {"atoms": "Si2–F1", "group": "F", "length_ang": 1.642, "bond_order": 0.6, "charge": -0.6, "hydrogen_bonds_accepted": 0, "angle_from_the_leaving_atom": 104}, {"atoms": "Si2–F3", "group": "F", "length_ang": 1.633, "bond_order": 0.61, "charge": -0.58, "hydrogen_bonds_accepted": 0, "angle_from_the_leaving_atom": 108}, {"atoms": "Si2–Si4", "group": "SiH₃", "length_ang": 2.35, "bond_order": 0.94, "charge": 0.38, "angle_from_the_leaving_atom": 124}], "other_changing_bonds": [{"atoms": "Si5–O6", "length_ang": 4.165, "bond_order": 0}]}, {"point": "intermediate 1", "what": "an adduct", "molecules": "Si₃H₆OClF₂⁻ + 3 H₂O", "free_energy_at_25_C_kJ_per_mol": {"ωB97M-V": -15.6, "PBE0-D3(BJ)": -8.1, "r²SCAN-D4": -19.9, "LC-ωPBE-D3(BJ)": -6.3, "CCSD(T)": -9.2, "ωB97M-V in C-PCM": -17.2}, "energy_without_thermal_terms_by_ωB97M-V_kJ_per_mol": -84.2, "centre": "Si2", "centre's_charge": 1.16, "centre's_neighbours": [{"atoms": "Si2–Si5", "group": "SiH₃, which leaves", "length_ang": 2.377, "bond_order": 0.87, "charge": 0.31}, {"atoms": "Si2–F1", "group": "F", "length_ang": 1.772, "bond_order": 0.42, "charge": -0.63, "hydrogen_bonds_accepted": 1, "angle_from_the_leaving_atom": 87}, {"atoms": "Si2–F3", "group": "F", "length_ang": 1.659, "bond_order": 0.58, "charge": -0.6, "hydrogen_bonds_accepted": 0, "angle_from_the_leaving_atom": 124}, {"atoms": "Si2–Si4", "group": "SiH₃", "length_ang": 2.354, "bond_order": 0.92, "charge": 0.31, "angle_from_the_leaving_atom": 122}, {"atoms": "Si2–O6", "group": "O(Cl)", "length_ang": 1.814, "bond_order": 0.51, "charge": -0.72, "hydrogen_bonds_accepted": 1, "angle_from_the_leaving_atom": 84}], "imaginary_modes_counted_as_real_per_cm": ["18i"]}, {"point": "saddle 1", "what": "Between the two ends of its descents, Si5–O6 forms, Si2–Si5 breaks and O6–Cl7 breaks.", "unstable_mode_per_cm": "329i", "that_mode_mostly_changes": ["O6–Cl7", "Si5–O6"], "free_energy_at_25_C_kJ_per_mol": {"ωB97M-V": 10.3, "PBE0-D3(BJ)": 5.4, "r²SCAN-D4": -21.6, "LC-ωPBE-D3(BJ)": 33.5, "CCSD(T)": 10.4, "ωB97M-V in C-PCM": 7.6}, "energy_without_thermal_terms_by_ωB97M-V_kJ_per_mol": -57.8, "centre": "Si2", "centre's_charge": 1.24, "centre's_neighbours": [{"atoms": "Si2–Si5", "group": "SiH₃, which leaves", "length_ang": 2.439, "bond_order": 0.72, "charge": 0.34}, {"atoms": "Si2–F1", "group": "F", "length_ang": 1.739, "bond_order": 0.45, "charge": -0.61, "hydrogen_bonds_accepted": 1, "angle_from_the_leaving_atom": 85}, {"atoms": "Si2–F3", "group": "F", "length_ang": 1.655, "bond_order": 0.58, "charge": -0.6, "hydrogen_bonds_accepted": 0, "angle_from_the_leaving_atom": 128}, {"atoms": "Si2–Si4", "group": "SiH₃", "length_ang": 2.35, "bond_order": 0.91, "charge": 0.31, "angle_from_the_leaving_atom": 120}, {"atoms": "Si2–O6", "group": "O(Cl)", "length_ang": 1.741, "bond_order": 0.6, "charge": -0.69, "hydrogen_bonds_accepted": 1, "angle_from_the_leaving_atom": 74}], "other_changing_bonds": [{"atoms": "Si5–O6", "length_ang": 2.587, "bond_order": 0.13}, {"atoms": "O6–Cl7", "length_ang": 1.891, "bond_order": 0.79}]}, {"point": "the products' complex", "molecules": "Si₃H₆OF₂ + Cl⁻ + 3 H₂O", "free_energy_at_25_C_kJ_per_mol": {"ωB97M-V": -511.2, "PBE0-D3(BJ)": -480.0, "r²SCAN-D4": -496.5, "LC-ωPBE-D3(BJ)": -496.6, "CCSD(T)": -509.5, "ωB97M-V in C-PCM": -517.2}, "energy_without_thermal_terms_by_ωB97M-V_kJ_per_mol": -589.2, "centre": "Si2", "centre's_charge": 1.61, "centre's_neighbours": [{"atoms": "Si2–Si5", "group": "SiH₃(O), which leaves", "length_ang": 3.168, "bond_order": 0, "charge": 1.03}, {"atoms": "Si2–F1", "group": "F", "length_ang": 1.627, "bond_order": 0.6, "charge": -0.59, "hydrogen_bonds_accepted": 0}, {"atoms": "Si2–F3", "group": "F", "length_ang": 1.613, "bond_order": 0.63, "charge": -0.58, "hydrogen_bonds_accepted": 0}, {"atoms": "Si2–Si4", "group": "SiH₃", "length_ang": 2.334, "bond_order": 0.92, "charge": 0.34}, {"atoms": "Si2–O6", "group": "O(Si)", "length_ang": 1.611, "bond_order": 0.77, "charge": -1.01, "hydrogen_bonds_accepted": 0}]}], "barrier": {"at_25_C_kJ_per_mol": {"ωB97M-V": 44.1, "PBE0-D3(BJ)": 41.0, "r²SCAN-D4": 40.9, "LC-ωPBE-D3(BJ)": 47.8, "CCSD(T)": 41.0, "ωB97M-V in C-PCM": 45.2}, "range_over_the_methods_kJ_per_mol": 6.9, "that_range_as_percent_of_ωB97M-V's_barrier": 16, "by_ωB97M-V_it_runs": "from intermediate 2, a side well that is reached more easily than that top, to held point 1", "its_parts_by_ωB97M-V_kJ_per_mol": {"energy_in_a_vacuum": 67.3, "the_continuum": -17.5, "zero_point_energy": -4.4, "thermal_enthalpy": 0.7, "minus_T_times_entropy": -2.0}, "the_same_rise_by_the_structures'_B3LYP-D4_kJ_per_mol": 33.1}, "rates": [{"celsius": 25, "barrier_by_ωB97M-V_kJ_per_mol": 44.1, "log10_of_the_rate_per_second_with_1_mol_per_L_of_etchant": {"ωB97M-V": 5.1, "PBE0-D3(BJ)": 5.6, "r²SCAN-D4": 5.6, "LC-ωPBE-D3(BJ)": 4.4, "CCSD(T)": 5.6, "ωB97M-V in C-PCM": 4.9}, "log10_of_the_dilute_rate_constant_from_the_separate_reactants_by_ωB97M-V_L_per_mol_s": 6.5}, {"celsius": 80, "barrier_by_ωB97M-V_kJ_per_mol": 46.7, "log10_of_the_rate_per_second_with_1_mol_per_L_of_etchant": {"ωB97M-V": 6.0, "PBE0-D3(BJ)": 5.4, "r²SCAN-D4": 6.0, "LC-ωPBE-D3(BJ)": 5.0, "CCSD(T)": 5.2, "ωB97M-V in C-PCM": 6.2}}], "another_path": {"mechanism": "oxidation in several steps", "points": ["the reactants' complex", {"point": "saddle 2", "what": "Between the two ends of its descents, Si2–O9 forms and H19 moves from O9 to O6.", "unstable_mode_per_cm": "58i", "that_mode_mostly_changes": ["Si2–O9"], "free_energy_at_25_C_kJ_per_mol": {"ωB97M-V": 34.0, "PBE0-D3(BJ)": 36.6, "r²SCAN-D4": 31.4, "LC-ωPBE-D3(BJ)": 37.0, "CCSD(T)": 43.2, "ωB97M-V in C-PCM": 31.2}, "energy_without_thermal_terms_by_ωB97M-V_kJ_per_mol": -36.4, "centre": "Si2", "centre's_charge": 1.15, "centre's_neighbours": [{"atoms": "Si2–Si5", "group": "SiH₃, which leaves", "length_ang": 2.346, "bond_order": 0.94, "charge": 0.34}, {"atoms": "Si2–F1", "group": "F", "length_ang": 1.681, "bond_order": 0.53, "charge": -0.63, "hydrogen_bonds_accepted": 0, "angle_from_the_leaving_atom": 100}, {"atoms": "Si2–F3", "group": "F", "length_ang": 1.64, "bond_order": 0.6, "charge": -0.59, "hydrogen_bonds_accepted": 0, "angle_from_the_leaving_atom": 114}, {"atoms": "Si2–Si4", "group": "SiH₃", "length_ang": 2.346, "bond_order": 0.94, "charge": 0.34, "angle_from_the_leaving_atom": 125}, {"atoms": "Si2–O9", "group": "OH₂", "length_ang": 2.24, "bond_order": 0.23, "charge": -0.75, "hydrogen_bonds_accepted": 1, "angle_from_the_leaving_atom": 84}], "other_changing_bonds": [{"atoms": "O6–H19", "length_ang": 1.436, "bond_order": 0.25}, {"atoms": "O9–H19", "length_ang": 1.062, "bond_order": 0.6}]}, {"point": "intermediate 2", "what": "an adduct", "molecules": "Si₃H₇OF₂⁻ + HOCl + 2 H₂O", "free_energy_at_25_C_kJ_per_mol": {"ωB97M-V": -8.5, "PBE0-D3(BJ)": -1.6, "r²SCAN-D4": -5.8, "LC-ωPBE-D3(BJ)": -5.9, "CCSD(T)": 4.5, "ωB97M-V in C-PCM": -13.0}, "energy_without_thermal_terms_by_ωB97M-V_kJ_per_mol": -83.4, "centre": "Si2", "centre's_charge": 1.19, "centre's_neighbours": [{"atoms": "Si2–Si5", "group": "SiH₃, which leaves", "length_ang": 2.357, "bond_order": 0.91, "charge": 0.3}, {"atoms": "Si2–F1", "group": "F", "length_ang": 1.793, "bond_order": 0.4, "charge": -0.64, "hydrogen_bonds_accepted": 1, "angle_from_the_leaving_atom": 92}, {"atoms": "Si2–F3", "group": "F", "length_ang": 1.766, "bond_order": 0.44, "charge": -0.67, "hydrogen_bonds_accepted": 0, "angle_from_the_leaving_atom": 89}, {"atoms": "Si2–Si4", "group": "SiH₃", "length_ang": 2.358, "bond_order": 0.91, "charge": 0.28, "angle_from_the_leaving_atom": 122}, {"atoms": "Si2–O9", "group": "OH", "length_ang": 1.703, "bond_order": 0.68, "charge": -0.87, "hydrogen_bonds_accepted": 1, "angle_from_the_leaving_atom": 118}]}, {"point": "saddle 3", "what": "Between the two ends of its descents, Si2–O6 forms, Si2–O10 breaks, H18 moves from O6 to O8 and H21 moves from O8 to O10.", "unstable_mode_per_cm": "842i", "that_mode_mostly_changes": ["O10–H21", "O8–H21", "O6–H18"], "free_energy_at_25_C_kJ_per_mol": {"ωB97M-V": 37.6, "PBE0-D3(BJ)": 35.4, "r²SCAN-D4": 26.8, "LC-ωPBE-D3(BJ)": 34.0, "CCSD(T)": 52.9, "ωB97M-V in C-PCM": 35.3}, "energy_without_thermal_terms_by_ωB97M-V_kJ_per_mol": -20.1, "centre": "Si2", "centre's_charge": 1.18, "centre's_neighbours": [{"atoms": "Si2–Si5", "group": "SiH₃, which leaves", "length_ang": 2.354, "bond_order": 0.92, "charge": 0.31}, {"atoms": "Si2–F1", "group": "F", "length_ang": 1.747, "bond_order": 0.46, "charge": -0.66, "hydrogen_bonds_accepted": 0, "angle_from_the_leaving_atom": 89}, {"atoms": "Si2–F3", "group": "F", "length_ang": 1.661, "bond_order": 0.58, "charge": -0.61, "hydrogen_bonds_accepted": 0, "angle_from_the_leaving_atom": 118}, {"atoms": "Si2–Si4", "group": "SiH₃", "length_ang": 2.354, "bond_order": 0.92, "charge": 0.31, "angle_from_the_leaving_atom": 127}, {"atoms": "Si2–O10", "group": "OH₂", "length_ang": 1.905, "bond_order": 0.42, "charge": -0.8, "hydrogen_bonds_accepted": 0, "angle_from_the_leaving_atom": 90}], "other_changing_bonds": [{"atoms": "O6–H18", "length_ang": 1.326, "bond_order": 0.33}, {"atoms": "O8–H18", "length_ang": 1.113, "bond_order": 0.53}, {"atoms": "O8–H21", "length_ang": 1.215, "bond_order": 0.42}, {"atoms": "O10–H21", "length_ang": 1.202, "bond_order": 0.43}]}, "intermediate 1", "saddle 1", "the products' complex"], "barrier_at_25_C_kJ_per_mol": {"ωB97M-V": 46.1, "PBE0-D3(BJ)": 39.0, "r²SCAN-D4": 32.5, "LC-ωPBE-D3(BJ)": 39.9, "CCSD(T)": 52.9, "ωB97M-V in C-PCM": 48.3}}, "other_minima": [{"point": "intermediate 3", "what": "an adduct", "molecules": "Si₃H₈OF₂ + OCl⁻ + 2 H₂O", "free_energy_at_25_C_kJ_per_mol": {"ωB97M-V": 18.3, "PBE0-D3(BJ)": 20.6, "r²SCAN-D4": 14.3, "LC-ωPBE-D3(BJ)": 19.5, "CCSD(T)": 30.6, "ωB97M-V in C-PCM": 14.0}, "energy_without_thermal_terms_by_ωB97M-V_kJ_per_mol": -56.5, "centre": "Si2", "centre's_charge": 1.17, "centre's_neighbours": [{"atoms": "Si2–Si5", "group": "SiH₃, which leaves", "length_ang": 2.354, "bond_order": 0.92, "charge": 0.3}, {"atoms": "Si2–F1", "group": "F", "length_ang": 1.659, "bond_order": 0.58, "charge": -0.61, "hydrogen_bonds_accepted": 0, "angle_from_the_leaving_atom": 115}, {"atoms": "Si2–F3", "group": "F", "length_ang": 1.743, "bond_order": 0.46, "charge": -0.65, "hydrogen_bonds_accepted": 0, "angle_from_the_leaving_atom": 90}, {"atoms": "Si2–Si4", "group": "SiH₃", "length_ang": 2.353, "bond_order": 0.93, "charge": 0.32, "angle_from_the_leaving_atom": 127}, {"atoms": "Si2–O10", "group": "OH₂", "length_ang": 1.92, "bond_order": 0.4, "charge": -0.77, "hydrogen_bonds_accepted": 0, "angle_from_the_leaving_atom": 95}]}], "ways_into_side_wells": [{"from": "intermediate 2", "to": "intermediate 3", "point": "saddle 4", "what": "Between the two ends of its descents, H19 moves from O6 to O9.", "unstable_mode_per_cm": "378i", "that_mode_mostly_changes": ["O6–H19", "O9–H19"], "free_energy_at_25_C_kJ_per_mol": {"ωB97M-V": 15.0, "PBE0-D3(BJ)": 17.0, "r²SCAN-D4": 12.3, "LC-ωPBE-D3(BJ)": 13.5, "CCSD(T)": 25.9, "ωB97M-V in C-PCM": 14.8}, "energy_without_thermal_terms_by_ωB97M-V_kJ_per_mol": -42.6, "note": "By ωB97M-V, with the thermal terms, it lies under a neighbouring minimum, and so is no barrier from that side.", "centre": "Si2", "centre's_charge": 1.18, "centre's_neighbours": [{"atoms": "Si2–Si5", "group": "SiH₃, which leaves", "length_ang": 2.354, "bond_order": 0.92, "charge": 0.32}, {"atoms": "Si2–F1", "group": "F", "length_ang": 1.658, "bond_order": 0.58, "charge": -0.6, "hydrogen_bonds_accepted": 0, "angle_from_the_leaving_atom": 118}, {"atoms": "Si2–F3", "group": "F", "length_ang": 1.731, "bond_order": 0.47, "charge": -0.65, "hydrogen_bonds_accepted": 0, "angle_from_the_leaving_atom": 90}, {"atoms": "Si2–Si4", "group": "SiH₃", "length_ang": 2.354, "bond_order": 0.92, "charge": 0.31, "angle_from_the_leaving_atom": 127}, {"atoms": "Si2–O9", "group": "OH₂", "length_ang": 1.933, "bond_order": 0.39, "charge": -0.79, "hydrogen_bonds_accepted": 0, "angle_from_the_leaving_atom": 89}], "other_changing_bonds": [{"atoms": "O6–H19", "length_ang": 1.247, "bond_order": 0.39}, {"atoms": "O9–H19", "length_ang": 1.167, "bond_order": 0.46}]}], "net_reaction": {"about": "That bond's reaction with the neutral reagent, between separate molecules in the continuum with no explicit water, each at 1 mol/L but for water, which is pure. The path's own products may differ from these, as by taking up water. Against eight measured equilibria, ωB97M-V's net reactions are 28 kJ/mol (109%) too favourable for the four in which HF replaces a borate's OH, and 6 (47%) off on average for the rest.", "smiles": "F[Si](F)([SiH3])[SiH3] + OCl >> Cl + F[Si](F)([SiH3])O[SiH3]", "free_energy_at_25_C_kJ_per_mol": {"ωB97M-V": -464.9, "PBE0-D3(BJ)": -440.1, "r²SCAN-D4": -457.3, "LC-ωPBE-D3(BJ)": -458.1, "CCSD(T)": -470.2, "ωB97M-V in C-PCM": -470.3}, "energy_without_thermal_terms_by_ωB97M-V_kJ_per_mol": -470.5}, "other_saddles_or_held_points": {"about": "These are the structures' own B3LYP-D4 energies, with no thermal terms, above the reactants' complex. None is on the paths above.", "list": [{"between": ["intermediate 2", "an intermediate with the bond whole"], "is_a_saddle": true, "energy_kJ_per_mol": 13.7, "changing_bonds_ang": ["Si–O 3.05", "Si–O 2.21"]}, {"between": ["intermediate 1", "an intermediate with the bond whole"], "is_a_saddle": true, "energy_kJ_per_mol": 17.5, "changing_bonds_ang": ["Si–O 2.64", "Si–O 2.02"]}, {"between": ["the reactants' complex", "intermediate 3"], "is_a_saddle": true, "energy_kJ_per_mol": 27.3, "changing_bonds_ang": ["Si–O 2.76"]}]}, "starts_in_the_search": 8339, "doubts": ["Some of these results are doubtful; see the notes after them."], "series": ["Si–SiH₃, with F or SiH₃ on the centre, in which what changes is the number of SiH₃ groups on the centre", "Si(SiH₃)–SiH₃, with H or F on the centre, in which what changes is the number of F groups on the centre", "Si(SiH₃)–SiH₃, with OH or F on the centre, in which what changes is the number of F groups on the centre", "MF₂ with two M′H₃ groups, one of which leaves, in which what changes is the elements M and M′", "Si(SiH₃)F₂–SiH₃ with each etchant"], "structures_ang": {"the separate cluster": ["F 0.910 0.989 1.767", "Si 0.670 0.075 0.439", "F 2.112 -0.649 0.212", "Si 0.292 1.518 -1.384", "Si -0.909 -1.588 0.980", "H 1.452 2.432 -1.536", "H -0.944 2.298 -1.127", "H 0.124 0.700 -2.611", "H -2.196 -0.929 1.316", "H -0.420 -2.374 2.141", "H -1.090 -2.474 -0.197"], "the reactants' complex": ["F 2.195 -0.575 2.315", "Si 1.704 -0.479 0.742", "F 3.096 -0.989 0.023", "Si 1.476 1.805 0.276", "Si 0.126 -2.185 0.465", "O -1.552 0.249 -2.117", "Cl -1.705 1.576 -3.176", "O 0.986 -0.303 -1.877", "O -0.661 0.436 2.072", "O -2.563 0.950 0.187", "H 1.647 2.600 1.522", "H 0.155 2.124 -0.312", "H 2.536 2.229 -0.678", "H -0.176 -2.813 1.781", "H -1.143 -1.709 -0.130", "H 0.694 -3.241 -0.418", "H 0.002 -0.100 -2.006", "H 1.159 -1.098 -2.401", "H -1.021 -0.171 2.734", "H -2.185 0.680 -0.714", "H -3.371 0.427 0.289", "H -1.399 0.587 1.426"], "held point 1": ["F 2.043 2.508 -1.716", "Si 1.220 1.128 -1.382", "F -0.323 1.644 -1.521", "Si 1.738 0.570 0.842", "Si 1.689 -0.284 -3.231", "O -0.346 -0.869 0.356", "Cl -0.044 -2.264 -0.566", "O -0.982 -1.505 2.837", "O -3.095 0.352 2.565", "O -2.649 0.267 -0.214", "H 0.704 0.998 1.812", "H 2.226 -0.816 1.016", "H 2.931 1.434 1.142", "H 2.239 0.565 -4.322", "H 0.458 -0.959 -3.709", "H 2.703 -1.297 -2.848", "H -0.686 -1.302 1.898", "H -2.376 -0.280 2.788", "H -3.024 0.426 1.587", "H -0.249 -1.212 3.398", "H -2.411 1.084 -0.675", "H -1.766 -0.189 -0.058"], "intermediate 1": ["F 1.859 -0.210 -0.217", "Si 0.304 -0.955 0.187", "F 0.222 0.049 1.505", "Si 1.338 -3.023 0.633", "Si -0.417 -0.347 -1.994", "O -1.423 -1.461 0.414", "Cl -1.890 -2.189 1.926", "O 1.738 2.532 -0.265", "O -2.873 1.049 0.324", "O -0.906 3.052 0.410", "H 2.384 -3.290 -0.394", "H 0.399 -4.176 0.619", "H 2.024 -3.014 1.957", "H 0.477 -1.049 -2.960", "H -0.229 1.114 -2.209", "H -1.816 -0.686 -2.361", "H 1.878 1.562 -0.221", "H 2.343 2.902 0.395", "H -2.146 1.710 0.365", "H -2.432 0.180 0.389", "H 0.034 2.849 0.184", "H -0.870 3.399 1.314"], "saddle 1": ["F 1.830 -0.145 -0.300", "Si 0.385 -0.950 0.235", "F 0.367 -0.001 1.591", "Si 1.364 -3.041 0.676", "Si -0.485 -0.442 -1.986", "O -1.311 -1.340 0.295", "Cl -2.022 -2.144 1.852", "O 1.643 2.617 -0.427", "O -2.839 1.117 0.268", "O -0.874 3.071 0.634", "H 2.673 -3.190 -0.016", "H 0.479 -4.145 0.218", "H 1.607 -3.230 2.133", "H 0.437 -1.168 -2.907", "H -0.310 1.018 -2.220", "H -1.871 -0.809 -2.362", "H 1.816 1.655 -0.376", "H 2.331 3.023 0.121", "H -2.124 1.781 0.392", "H -2.386 0.254 0.322", "H 0.028 2.897 0.270", "H -0.738 3.171 1.589"], "the products' complex": ["F -3.280 0.065 0.255", "Si -1.721 -0.279 -0.053", "F -0.987 0.616 1.071", "Si -1.447 -2.580 0.220", "Si -0.678 0.390 -2.969", "O -1.455 0.361 -1.508", "Cl 1.436 -1.065 -0.575", "O 1.694 2.041 2.607", "O 1.821 2.003 -0.141", "O 1.733 -0.791 2.591", "H -0.511 -2.881 1.325", "H -2.782 -3.141 0.571", "H -1.008 -3.194 -1.053", "H 0.542 1.219 -2.882", "H -1.625 1.012 -3.926", "H -0.362 -0.983 -3.417", "H 1.696 2.106 1.620", "H 0.820 2.363 2.876", "H 1.078 2.446 -0.581", "H 1.688 1.043 -0.335", "H 1.638 -0.937 1.624", "H 1.710 0.187 2.679"], "saddle 2": ["F 1.332 2.405 -2.253", "Si 0.752 1.103 -1.362", "F 0.309 2.003 -0.064", "Si -1.019 0.448 -2.754", "Si 2.740 -0.108 -1.071", "O 0.664 -0.398 2.321", "Cl 1.340 -1.898 2.753", "O -2.735 0.139 0.957", "O -0.119 -0.487 -0.048", "O -1.654 -0.022 3.551", "H -1.022 -1.030 -2.916", "H -0.917 1.069 -4.101", "H -2.314 0.855 -2.146", "H 3.159 -0.072 0.354", "H 2.520 -1.526 -1.460", "H 3.848 0.438 -1.901", "H -1.900 -0.074 0.494", "H -2.477 0.093 1.905", "H 0.236 -0.487 0.953", "H -0.086 -1.404 -0.362", "H -0.754 -0.208 3.145", "H -1.903 -0.840 4.006"], "intermediate 2": ["F -1.111 0.866 0.754", "Si 0.377 1.161 -0.201", "F 1.867 1.441 -1.107", "Si -0.581 -0.126 -1.929", "Si 0.077 3.496 -0.081", "O 1.253 -3.622 -0.171", "Cl 2.193 -2.570 -1.129", "O 0.468 -2.118 1.771", "O 1.250 0.393 1.043", "O -2.216 -1.468 1.541", "H -1.039 -1.461 -1.448", "H 0.298 -0.355 -3.110", "H -1.803 0.566 -2.442", "H -1.104 3.948 0.709", "H -0.077 4.075 -1.448", "H 1.276 4.157 0.515", "H 0.784 -1.203 1.563", "H -0.514 -2.035 1.730", "H 0.929 -3.029 0.599", "H 2.201 0.363 0.856", "H -1.905 -0.593 1.219", "H -2.623 -1.886 0.767"], "saddle 3": ["F 0.905 -2.988 -0.198", "Si 0.717 -1.454 -1.014", "F 1.122 -2.182 -2.451", "Si 2.523 -0.576 0.215", "Si -1.551 -1.435 -0.385", "O -0.199 1.326 1.454", "Cl 0.752 2.334 2.439", "O -0.142 2.143 -0.840", "O -2.673 1.179 2.482", "O 0.450 0.130 -2.038", "H 3.768 -1.306 -0.170", "H 2.339 -0.798 1.674", "H 2.782 0.872 -0.006", "H -2.249 -2.532 -1.117", "H -1.706 -1.721 1.068", "H -2.280 -0.174 -0.684", "H -1.040 2.415 -1.086", "H -0.177 1.820 0.225", "H -2.898 0.237 2.458", "H -1.753 1.224 2.101", "H 0.145 1.144 -1.470", "H 1.167 0.342 -2.657"], "intermediate 3": ["F 1.814 -1.817 -1.130", "Si 1.300 -1.102 0.275", "F 2.836 -1.453 1.022", "Si 0.256 -2.448 1.898", "Si 1.765 1.201 0.434", "O -2.188 0.282 0.601", "Cl -1.478 0.798 2.057", "O -2.157 2.216 -1.248", "O -0.397 0.766 -2.758", "O -0.374 -0.866 -0.635", "H 0.799 -3.833 1.777", "H 0.599 -1.972 3.266", "H -1.225 -2.543 1.799", "H 0.725 2.108 -0.118", "H 3.035 1.483 -0.299", "H 2.001 1.581 1.854", "H -1.723 2.999 -0.877", "H -2.189 1.555 -0.497", "H -1.046 1.369 -2.310", "H -0.858 0.428 -3.540", "H -0.328 -0.353 -1.491", "H -1.167 -0.399 -0.080"], "saddle 4": ["F -0.691 -0.281 -3.235", "Si 0.026 0.401 -1.905", "F 0.602 1.717 -2.871", "Si -1.396 1.740 -0.591", "Si 2.248 -0.205 -1.418", "O -0.190 -1.320 1.420", "Cl 0.303 -2.896 1.821", "O 1.634 0.564 2.193", "O -0.584 -1.169 -0.956", "O -2.486 -0.539 2.687", "H -1.414 3.173 -0.994", "H -0.991 1.679 0.840", "H -2.794 1.227 -0.666", "H 3.022 0.970 -0.932", "H 2.406 -1.304 -0.430", "H 2.892 -0.651 -2.689", "H 2.510 0.177 2.053", "H 1.002 -0.140 1.907", "H -0.391 -1.273 0.190", "H -1.501 -1.437 -1.131", "H -1.656 -0.835 2.238", "H -2.552 0.401 2.465"]}, "notes_on_the_results": {"doubts": ["By ωB97M-V, the way into intermediate 2 is within 4 kJ/mol of the highest top still to be crossed, so it's uncertain whether that minimum is reached. Without it the barrier is 36 kJ/mol.", "The highest point of the climb is held point 1, and no saddle, so the barrier is only a rough one."]}, "run_times": ["search by a learned potential (OrbMol-v2) plus a model of solvation, 6 runs (11 to 22 atoms): 17 to 1,161 s each on 16 vCPUs (AMD EPYC, Intel Xeon).", "convergence of saddles, with the descents to their ends, by B3LYP-D4 in C-PCM water, in PySCF, 7 runs (22 atoms): 437 to 987 s each on 8 vCPUs (AMD EPYC, Intel Xeon).", "relaxation of the lowest candidates by B3LYP-D4 in C-PCM water, in PySCF, 5 runs (22 atoms): 280 to 474 s each on 8 vCPUs (AMD EPYC).", "vibrations by B3LYP-D4 in C-PCM water, in PySCF, 10 runs (22 atoms): 491 to 879 s each on 16 vCPUs (AMD EPYC, Intel Xeon).", "def2-TZVPD single points in PySCF, in four functionals in SMD water, and in ωB97M-V also in C-PCM and a vacuum, 18 runs (2 to 22 atoms): 9 to 849 s each on 4 vCPUs (AMD EPYC, Intel Xeon).", "relaxed scan of a bond by B3LYP-D4 in C-PCM water, in PySCF (22 atoms): 602 s on 8 vCPUs (Intel Xeon).", "relaxation of the lowest candidates by B3LYP-D4 in C-PCM water, in PySCF, 5 runs (2 to 12 atoms): 16 to 227 s each on 4 vCPUs (AMD EPYC, Intel Xeon).", "vibrations by B3LYP-D4 in C-PCM water, in PySCF, 5 runs (2 to 12 atoms): 7 to 282 s each on 4 vCPUs (AMD EPYC).", "search by a learned potential (OrbMol-v2) plus a model of solvation, 2 runs (2 to 3 atoms): 9 to 51 s each on 4 vCPUs (AMD EPYC)."]}